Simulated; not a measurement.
{"material": "amorphous SiO₂/largely crystalline HfO₂ with an oxide layer of 75% Li and 25% V", "family": "dipole layers between amorphous silica and largely crystalline hafnia", "design": {"dopant": "V", "codopant": "Li", "share": 75}, "added_cations_1e14_per_cm2": {"Li": 5.44, "V": 1.81}, "method": "Learned potentials made this structure. NEP89 quenched the two films, and PET-MAD relaxed them, and then, with every mass set to 25 u, melted the middle of the stack at 5000 K, held it at 3200 K for 4.5 ps, cooled it to 1400 K in 9 ps and then to 100 K, and relaxed it. r²SCAN at 500 eV (PAW, Γ point, dipole correction) then relaxed it for up to 12 steps, towards 0.12 eV/Å. Atoms tagged 0 stayed where the potentials put them, and those tagged 2 moved as one body. The undoped stacks' and crystalline oxides' values were calculated beforehand in the DFT code, with the same PAW files. A threshold shift is the vacuum step of a blank, which is the same stack with a layer of HfO₂, less this stack's.", "check_against_measurements": "This method missed its check: for six elements, differences between mean shifts were 0.32 V off, where 0.25 was allowed and predicting no change gives 0.44. That supports a large change's direction, and not its size. The other quantities are unchecked. No measured shift was compared for Li. No measured shift was compared for V.", "limits": "There is no silicon channel, gate metal or fixed charge, and the layer was put at the interface by hand. The potentials have no explicit long-range electrostatics. PET-MAD's energies favour large dipoles more than r²SCAN's do, so it probably exaggerates differences between layers. The slab's free faces can set its gap. The melt's height is fixed by an assumed volume for each oxide, which the added thickness mostly repeats.", "note": "This is one small glass. Its step scatters from glass to glass by 0.6 to 1.2 V, depending on the layer, so only the mean of many is a prediction. A state's shares are as the DFT code divides it among the atoms, and another division would give other shares.", "zero_of_the_shifts": "The blank only adds HfO₂ to HfO₂, which should shift nothing, yet its vacuum step lies 0.26 ± 0.05 V from that of the stack with no layer, for an unknown cause. So the zero of these shifts is unsure by about that much, and those from the blank were mostly more negative than the measured ones.", "threshold_shift_of_all_cells_V": {"mean": -0.813, "standard_error": 0.087, "cells": 126, "mean_from_the_stack_with_no_layer": -0.547}, "r2SCAN": {"vacuum_step_hafnia_less_silica_eV": -1.565, "slab_gap_eV": 0.33, "highest_filled_state_shares": {"O": 0.94, "Si": 0.04, "Hf": 0.0, "V": 0.0, "Li": 0.02}, "lowest_empty_state_shares": {"O": 0.23, "Si": 0.0, "Hf": 0.02, "V": 0.73, "Li": 0.01}, "threshold_shift_V": 0.599, "largest_force_left_eV_per_angstrom": 0.737, "dopants": {"Li": {"effective_coordination_number": 3.01, "oxygen_bond_angstrom": 1.972, "share_of_its_oxygens_on_Si": 0.6, "share_of_its_oxygens_on_Hf": 0.35}, "V": {"effective_coordination_number": 3.33, "oxygen_bond_angstrom": 1.701, "share_of_its_oxygens_on_Si": 0.25, "share_of_its_oxygens_on_Hf": 0.38}}, "Si_O_Si_bridges": 40, "oxygens_on_one_Si": 16, "O_O_bonds": 0}, "HSE06_on_that_structure": {"vacuum_step_hafnia_less_silica_eV": -1.684, "slab_gap_eV": 1.648}, "structure_from_the_learned_potentials": {"cell_angstrom": [10.5, 10.5, 28.0], "elements": "O Si Si Si O O O Si O O O O O O O Si O O Si Si O O Si O O Si O O Si O Si O Si O Si O O O Si O O O O O Si Si O O O Si O O O O Si O O Si O O O O O Si O Si O Si Si Si O O O O Hf O O O Hf Hf O Hf O Hf Hf O O Hf O O O O Hf O O O O Hf Hf O O O Hf O O Hf O O O O Hf O Hf Hf O O Hf Hf Hf O O O O O O O O O Hf O O Hf Hf Hf Hf O O O O Hf O O O O V O Li Li Li O O O Li O O Li O O Li V", "tags": "0001010110010101001110110111000101111000000100001001010101111010110001011212121111122222121211121222222211212221121212112122121111212212112221111111111111111111", "positions_angstrom": [[7.743, 0.365, 5.72], [9.655, 6.299, 8.339], [7.18, 1.645, 6.595], [8.062, 8.121, 10.527], [1.966, 5.513, 5.922], [2.64, 3.952, 9.852], [10.245, 7.582, 7.554], [3.674, 0.994, 12.224], [3.711, 2.246, 13.279], [6.762, 8.245, 5.526], [7.498, 1.3, 8.173], [0.241, 0.03, 11.163], [8.402, 5.485, 7.688], [8.692, 7.508, 18.254], [0.429, 5.288, 8.261], [1.082, 3.956, 13.79], [3.124, 0.401, 6.947], [3.268, 7.054, 7.685], [3.0, 8.576, 12.964], [1.308, 4.084, 10.848], [5.126, 5.536, 12.238], [9.973, 4.476, 5.969], [5.179, 6.833, 11.378], [6.758, 7.451, 11.312], [5.882, 6.712, 7.513], [0.015, 9.285, 12.168], [7.477, 9.63, 10.116], [5.186, 4.395, 15.063], [1.796, 0.036, 7.817], [5.55, 1.588, 6.396], [4.544, 6.226, 8.271], [2.617, 1.145, 11.021], [3.195, 3.532, 8.363], [8.793, 7.06, 9.545], [10.252, 1.684, 15.364], [7.668, 4.412, 14.277], [8.695, 1.337, 15.485], [1.057, 1.199, 8.711], [6.973, 10.341, 8.722], [4.412, 6.795, 5.386], [4.245, 4.676, 7.889], [9.366, 8.758, 5.534], [4.045, 2.17, 8.472], [4.052, 7.974, 11.868], [7.913, 9.271, 6.115], [8.308, 4.665, 6.291], [7.144, 5.593, 5.488], [2.264, 9.379, 8.862], [10.407, 4.985, 13.665], [2.872, 6.86, 6.107], [5.365, 10.351, 8.364], [4.641, 6.645, 9.817], [7.734, 9.245, 7.764], [0.27, 5.412, 16.802], [6.051, 6.814, 5.901], [0.48, 2.656, 10.73], [7.751, 3.126, 6.265], [10.304, 9.292, 15.192], [0.621, 0.272, 15.516], [1.973, 3.954, 12.394], [3.35, 8.028, 14.455], [1.903, 3.441, 7.351], [9.271, 8.321, 11.651], [0.908, 4.65, 6.828], [0.478, 5.406, 10.785], [7.483, 4.123, 18.051], [0.64, 10.018, 6.846], [0.274, 8.526, 6.354], [4.538, 0.976, 7.514], [1.104, 1.198, 10.362], [1.712, 7.989, 5.716], [5.224, 0.833, 11.762], [8.793, 0.46, 18.244], [2.142, 5.904, 20.792], [9.803, 2.363, 18.574], [10.115, 2.408, 20.586], [6.876, 9.615, 13.336], [2.143, 9.404, 20.795], [4.373, 2.62, 15.13], [4.371, 6.15, 18.407], [7.993, 2.681, 17.552], [10.022, 5.932, 18.494], [3.285, 10.184, 13.136], [3.609, 9.403, 22.193], [6.273, 0.66, 21.091], [7.388, 2.411, 20.793], [4.86, 5.909, 20.608], [6.273, 7.658, 21.091], [7.618, 5.226, 16.871], [4.904, 0.657, 22.565], [0.215, 2.497, 14.059], [7.719, 4.16, 22.609], [2.018, 0.592, 17.327], [6.086, 4.134, 18.865], [7.109, 6.976, 14.946], [7.386, 9.409, 20.796], [6.268, 9.483, 16.855], [3.608, 2.402, 22.193], [8.865, 2.408, 22.173], [10.158, 7.658, 22.54], [7.717, 0.661, 22.608], [10.114, 5.907, 20.586], [3.608, 5.903, 22.19], [4.86, 9.408, 20.61], [3.472, 7.946, 18.389], [7.253, 0.865, 16.863], [2.46, 7.652, 22.609], [0.628, 7.529, 19.028], [2.461, 4.153, 22.608], [4.904, 7.654, 22.566], [1.029, 0.653, 21.074], [8.749, 4.348, 19.028], [2.484, 7.969, 16.319], [1.029, 4.153, 21.071], [2.839, 6.062, 16.904], [2.46, 0.652, 22.614], [4.544, 2.405, 18.502], [8.865, 5.907, 22.173], [1.888, 4.286, 17.018], [3.538, 4.202, 18.438], [10.159, 4.155, 22.542], [6.023, 7.757, 18.9], [10.156, 0.658, 22.541], [4.904, 4.156, 22.567], [0.811, 8.054, 15.232], [4.861, 2.41, 20.61], [3.543, 9.82, 16.579], [5.634, 2.22, 16.829], [4.77, 9.523, 18.433], [0.374, 2.389, 16.764], [2.143, 2.402, 20.795], [7.094, 7.639, 16.998], [1.028, 7.654, 21.071], [8.864, 9.407, 22.173], [9.956, 9.205, 18.402], [7.388, 5.908, 20.794], [1.437, 8.438, 12.38], [9.102, 9.109, 16.288], [7.719, 7.658, 22.608], [6.273, 4.159, 21.092], [10.114, 9.408, 20.586], [6.046, 0.722, 18.884], [0.726, 0.796, 18.917], [3.455, 0.676, 18.772], [6.711, 5.282, 15.199], [3.089, 2.301, 16.747], [4.758, 9.719, 14.972], [3.908, 4.184, 12.35], [2.854, 7.952, 9.562], [9.914, 9.624, 13.65], [5.695, 1.069, 14.68], [1.186, 9.261, 17.421], [7.473, 7.893, 13.262], [7.75, 1.681, 12.783], [2.209, 3.954, 14.997], [10.498, 6.197, 12.298], [5.475, 6.458, 16.819], [0.789, 3.995, 18.894], [8.947, 3.338, 13.23], [6.485, 0.697, 13.07]]}, "structure_after_r2SCAN": {"cell_angstrom": [10.5, 10.5, 28.0], "elements": "O Si Si Si O O O Si O O O O O O O Si O O Si Si O O Si O O Si O O Si O Si O Si O Si O O O Si O O O O O Si Si O O O Si O O O O Si O O Si O O O O O Si O Si O Si Si Si O O O O Hf O O O Hf Hf O Hf O Hf Hf O O Hf O O O O Hf O O O O Hf Hf O O O Hf O O Hf O O O O Hf O Hf Hf O O Hf Hf Hf O O O O O O O O O Hf O O Hf Hf Hf Hf O O O O Hf O O O O V O Li Li Li O O O Li O O Li O O Li V", "tags": "0001010110010101001110110111000101111000000100001001010101111010110001011212121111122222121211121222222211212221121212112122121111212212112221111111111111111111", "positions_angstrom": [[7.743, 0.365, 5.72], [9.655, 6.299, 8.339], [7.18, 1.645, 6.595], [8.104, 8.204, 10.444], [1.966, 5.513, 5.922], [2.724, 4.071, 9.817], [10.245, 7.582, 7.554], [3.624, 1.334, 12.05], [3.489, 2.529, 13.138], [6.762, 8.245, 5.526], [7.498, 1.3, 8.173], [0.055, 0.416, 11.085], [8.402, 5.485, 7.688], [8.307, 7.928, 17.831], [0.429, 5.288, 8.261], [0.837, 4.363, 13.524], [3.124, 0.401, 6.947], [3.268, 7.054, 7.685], [3.0, 8.891, 12.735], [1.372, 4.42, 10.679], [5.241, 6.055, 12.561], [9.973, 4.476, 5.969], [5.208, 7.106, 11.328], [6.773, 7.594, 11.201], [5.882, 6.712, 7.513], [-0.027, 9.59, 11.988], [7.544, 9.719, 10.103], [4.859, 4.714, 14.732], [1.796, 0.036, 7.817], [5.55, 1.588, 6.396], [4.544, 6.226, 8.271], [2.477, 1.41, 10.95], [3.195, 3.532, 8.363], [8.781, 7.035, 9.55], [10.008, 2.078, 15.028], [7.371, 5.0, 13.679], [8.473, 1.665, 15.099], [1.057, 1.199, 8.711], [6.973, 10.341, 8.722], [4.412, 6.795, 5.386], [4.245, 4.676, 7.889], [9.366, 8.758, 5.534], [4.045, 2.17, 8.472], [4.015, 8.168, 11.666], [7.913, 9.271, 6.115], [8.308, 4.665, 6.291], [7.144, 5.593, 5.488], [2.264, 9.379, 8.862], [10.162, 5.363, 13.2], [2.872, 6.86, 6.107], [5.365, 10.351, 8.364], [4.7, 6.501, 9.881], [7.734, 9.245, 7.764], [-0.17, 5.746, 16.446], [6.051, 6.814, 5.901], [0.439, 3.046, 10.49], [7.751, 3.126, 6.265], [10.225, 9.698, 14.953], [0.476, 0.722, 15.134], [1.88, 4.283, 12.254], [3.268, 8.335, 14.222], [1.903, 3.441, 7.351], [9.368, 8.463, 11.481], [0.908, 4.65, 6.828], [0.856, 5.922, 10.56], [7.053, 4.604, 17.529], [0.64, 10.018, 6.846], [0.274, 8.526, 6.354], [4.538, 0.976, 7.514], [0.995, 1.512, 10.285], [1.712, 7.989, 5.716], [5.159, 1.406, 11.535], [8.454, 0.928, 17.868], [1.764, 6.338, 20.44], [9.396, 2.821, 18.202], [9.737, 2.843, 20.234], [6.932, 10.184, 12.917], [1.764, 9.838, 20.443], [4.13, 2.935, 14.947], [3.978, 6.611, 18.104], [7.649, 3.168, 17.039], [9.632, 6.384, 18.125], [3.452, 10.447, 12.908], [3.23, 9.837, 21.84], [5.894, 1.094, 20.739], [7.01, 2.845, 20.441], [4.482, 6.343, 20.256], [5.894, 8.092, 20.739], [6.956, 5.72, 16.362], [4.525, 1.091, 22.213], [-0.023, 2.922, 13.747], [7.34, 4.594, 22.257], [1.718, 1.014, 17.075], [5.719, 4.544, 18.475], [6.802, 7.527, 14.524], [7.007, 9.844, 20.444], [6.022, 9.894, 16.502], [3.23, 2.837, 21.841], [8.487, 2.842, 21.821], [9.779, 8.093, 22.188], [7.339, 1.095, 22.256], [9.735, 6.342, 20.234], [3.229, 6.337, 21.838], [4.482, 9.843, 20.257], [3.101, 8.426, 18.158], [6.951, 1.293, 16.437], [2.082, 8.087, 22.257], [0.234, 7.978, 18.668], [2.082, 4.587, 22.256], [4.525, 8.089, 22.214], [0.65, 1.088, 20.722], [8.311, 4.837, 18.546], [2.334, 8.391, 16.054], [0.65, 4.587, 20.719], [2.359, 6.505, 16.742], [2.082, 1.087, 22.262], [4.175, 2.847, 18.211], [8.487, 6.341, 21.821], [1.499, 4.697, 16.75], [3.169, 4.629, 18.15], [9.78, 4.589, 22.189], [5.65, 8.121, 18.568], [9.778, 1.092, 22.189], [4.525, 4.591, 22.215], [0.716, 8.451, 14.91], [4.483, 2.844, 20.258], [3.321, 10.278, 16.285], [5.292, 2.563, 16.583], [4.501, 9.95, 18.099], [0.035, 2.8, 16.438], [1.765, 2.836, 20.443], [6.654, 7.933, 16.566], [0.649, 8.088, 20.719], [8.486, 9.842, 21.821], [9.61, 9.619, 18.007], [7.009, 6.343, 20.442], [1.437, 8.862, 12.174], [8.975, 9.542, 15.958], [7.34, 8.092, 22.256], [5.894, 4.593, 20.74], [9.735, 9.842, 20.234], [5.708, 1.122, 18.586], [0.36, 1.246, 18.579], [3.126, 1.085, 18.499], [6.188, 5.853, 14.272], [2.743, 2.732, 16.487], [4.593, 10.061, 14.763], [3.779, 4.69, 12.609], [2.263, 7.706, 9.43], [9.727, 9.89, 13.407], [5.651, 1.514, 14.434], [0.892, 9.694, 17.059], [7.88, 8.675, 13.317], [7.661, 2.284, 12.453], [1.884, 4.434, 14.762], [10.423, 6.612, 11.895], [4.82, 7.167, 16.384], [0.392, 4.432, 18.578], [8.776, 3.912, 12.892], [6.466, 1.243, 12.794]]}, "run_times": ["melt and quench of 2 cells with the learned potential PET-MAD, 64 runs (160 atoms): 2,052 to 5,844 s each on 4 vCPUs (AMD EPYC, Intel Xeon).", "r²SCAN relaxation, 127 runs (160 atoms): 99 to 671 s each on 16 vCPUs (AMD EPYC, Intel Xeon).", "HSE06 single point, 4 runs (160 atoms): 463 to 882 s each on 16 vCPUs (AMD EPYC, Intel Xeon)."]}